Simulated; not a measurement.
{"formula": "K2ZnSn2Se6", "space_group": "P4/ncc", "property": "the band gap in the modified Becke–Johnson potential, a semilocal stand-in for a hybrid", "method": {"name": "the mBJ potential, starting from the crystal as relaxed in r²SCAN+rVV10", "program": "VASP 6.6.1", "run_in": "mBJ", "in_general": "Tran and Blaha's potential (2009) is made for gaps. It is self-consistent on the ground state's structure and magnetic order, without spin–orbit coupling. In our tests against measured gaps, it erred by 0.2 eV without bias for 29 common s–p semiconductors, where r²SCAN was 0.55 too low. mBJ averaged 0.7 too low for wide-gap insulators, 0.4 for empty d shells and 1.3 for copper(I). Open d shells can be far off. VASP gives the potential and its levels, and our own scripts find the band edges.", "caveats": ["The authors of mBJ fitted its two parameters to the measured band gaps of 23 solids, and this crystal may have been among them."]}, "structure": {"origin_choice": 2, "cell": {"a": 8.144, "c": 19.582}, "sites": [["K", "4c", 0.25, 0.25, 0.0242], ["K", "4c", 0.25, 0.25, 0.324], ["Zn", "4b", 0.75, 0.25, 0], ["Sn", "8e", 0.75, 0.25, 0.1613], ["Se", "8f", 0.0838, 0.9162, 0.25], ["Se", "16g", 0.0701, 0.5924, 0.0806]], "relaxed_in": "r²SCAN+rVV10", "starting_structure": "a measured one from the Crystallography Open Database"}, "values": {"band_gap_in_mBJ_in_eV": 2.22, "excess_of_the_least_direct_gap_over_the_band_gap_in_mBJ_in_eV": 0.04}, "notes_on_the_results": {"notes": ["Band gap in mBJ, by VASP, on the structure that r²SCAN+rVV10 gave: 2.22 eV, indirect, from a point near k = (0.23, 0.23, 0) to Γ. At their nearest, the two edges' k-points lie 0.25 Å⁻¹ apart. The least direct gap is 2.26 eV, at Γ. Here k is in the reciprocal axes of the conventional cell.", "The potential's strength c, which follows from the cell's mean of |∇ρ|/ρ, is 1.28. Becke and Johnson's own potential has c = 1.", "Band gap in r²SCAN+rVV10 itself, by our DFT code in the ground state: 1.88 eV, indirect, from a point near k = (0.23, 0.23, 0) to Γ."]}, "run_times": {"this_calculation": ["VASP, mBJ ground state and band-edge search, with its SCF unconverged (44 atoms, 8 k-points): 1.8 h on 16 vCPUs (AMD EPYC).", "VASP, mBJ ground state and band-edge search (44 atoms, 8 k-points): 2.1 h on 16 vCPUs (AMD EPYC).", "Together these used 61 vCPU-hours."]}}